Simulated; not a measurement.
{"reaction": "ZrCl3(OPh) → ZrCl3 + OPh", "what": "Loss of OPh from trichloro(phenoxo)zirconium as a radical, in the gas", "ligands": {"OPh": "phenoxo"}, "about": "Each species is calculated as one uncharged molecule in vacuum, in its lowest form found, whatever its form in a real solid, liquid or vapour. Molecules are chosen to fill series, and some have never been made.", "series": ["Loss of OPh from MCl3(OPh) as a radical, in the gas", "Loss of X from ZrCl3X as a radical, in the gas"], "method": {"program": "The DFT code, in Gaussian basis sets, with all electrons and scalar relativity (X2C).", "structures": "Shapes, conformers and spins were searched with the learned potential OrbMol-v2. The lowest few of each spin were then relaxed in PBE0-D3(BJ), which also gave the harmonic vibrations. That used x2c-TZVPPall on C and H, and the energies' basis on other atoms.", "energies": "Single points on those structures, each with a search for lower electronic states, in x2c-TZVPPall (quadruple zeta from K on) with added diffuse functions, and with no counterpoise correction. Open shells are unrestricted, and so is a singlet where that lowers it. Each species has the spin that is lowest in ωB97M-V, which is the main method. ωB97M(2) is a double hybrid. Its second-order term can fail badly for a partly filled d shell, above all in the first row.", "CCSD(T)": "On restricted Hartree–Fock orbitals, in x2c-TZVPPall, plus MP2's change on going to x2c-QZVPPall with added diffuse functions. Hf to Hg instead have cc-pwCVTZ-PP and cc-pwCVQZ-PP, with core potentials. The valence is correlated, with any shells just under it, and the rest is frozen. It isn't extrapolated to a complete basis.", "thermal_terms": "An ideal gas at 1 bar, of rigid rotors with PBE0-D3(BJ)'s unscaled harmonic vibrations. The entropy of modes under about 100 cm⁻¹ is damped by Grimme's formula. Only one conformer counts, so entropies and free energies of floppy molecules are rough. All the methods share these terms, and the spin–orbit shift.", "charges_and_bond_orders": "Intrinsic charges and spin populations come from the DFT code's own form of intrinsic atomic orbitals, and bond orders are Wiberg–Mayer indices in similar orbitals.", "spin_orbit_coupling": "Its shift is that of self-consistent two-component PBE0, in a triple-zeta basis with spin–orbit core potentials on heavy atoms. A light degenerate radical has its first-order lowering instead, and a free F, Cl or Br atom has its hydride's shift plus that lowering (an atom's from the DFT code's built-in PBE atom)."}, "check_against_measurements": "This reaction counts as unchecked, as the check had too few cases like it. On 30 measured transition metals' bond enthalpies (nearly all to F, Cl or methyl, and none of them to Zr or Hf), ωB97M-V is off by a mean of 18 kJ/mol (4.8%), and passes the marks that were set beforehand.", "check_of_the_search": "Of 139 random reactions that were searched again, with 2.5 times the effort and other random starts, 0 of 263 species and 2 of 32 saddles came out over 4 kJ/mol lower. The largest fall in a barrier was 41 kJ/mol (13%). The reaction enthalpies moved by a mean of 0.1 kJ/mol (0.04%). That leaves out 1 whose repeat hadn't ended.", "products_less_reactants": {"enthalpy_at_298_K_kJ_per_mol": {"ωB97M-V": 407.4, "PBE0-D3(BJ)": 401.1, "r²SCAN-D4": 397.5, "ωB97M(2)": 415.7, "CCSD(T)": 414.9}, "agreement": "The 5 values agree on its sign. They span 18 kJ/mol, or 4% of ωB97M-V's.", "its_parts_kJ_per_mol": {"ωB97M-V electronic energy": 416.9, "spin–orbit shift": -0.2, "PBE0-D3(BJ) zero-point energy": -8.8, "heating to 298 K": -0.6}, "PBE0-D3(BJ)_entropy_at_298_K_J_per_mol_K": 172, "ωB97M-V_Gibbs_energy_at_1_bar_kJ_per_mol": {"298 K": 356, "500 K": 319, "700 K": 282}, "D3(BJ)_dispersion's_part_of_PBE0's_value_kJ_per_mol": 12.3}, "the_broken_bond_in_PBE0-D3(BJ)": {"ligand": "OPh", "distances_Å": {"Zr–O": 1.881}, "bond_order": 1.08, "relaxed_force_constant_N_per_m": 431, "ligand's_intrinsic_charge_e": -0.28, "ligand's_Bader_charge_e": -0.57, "electronic_energy_to_part_the_unrelaxed_fragments_kJ_per_mol": 457, "their_relaxation_afterwards_kJ_per_mol": {"the rest": -21, "the ligand": -26}}, "ceilings_on_the_rate": {"method": "A rough ceiling, as no path was searched: the equilibrium constant, times the rate at which the two products would rejoin if every collision of hard spheres 5 Å across did so, and at most kT/h. A barrier to rejoining, a change of spin or the need to line up makes the real rate lower, perhaps by powers of ten. It's the forward rate alone, in the high-pressure limit, so a small molecule at a reactor's pressure can be far slower, and a surface far faster. The rates aren't checked against measurements, and an error of 10 kJ/mol changes one 8-fold at 300 °C. The methods share their entropies, whose error can be tenfold too, and isn't in the spread.", "200 °C": {"log10_of_the_rate_per_s": {"ωB97M-V": -26.1, "PBE0-D3(BJ)": -25.4, "r²SCAN-D4": -25.0, "ωB97M(2)": -27.0, "CCSD(T)": -26.9}, "spread_across_methods_in_powers_of_ten": 2.0, "in_ωB97M-V": {"set_by": "the products' parting", "ΔH_kJ_per_mol": 405, "log10_of_the_prefactor_of_exp(−ΔH/RT)_per_s": 18.7}}, "300 °C": {"log10_of_the_rate_per_s": {"ωB97M-V": -18.2, "PBE0-D3(BJ)": -17.6, "r²SCAN-D4": -17.3, "ωB97M(2)": -19.0, "CCSD(T)": -18.9}, "spread_across_methods_in_powers_of_ten": 1.7, "in_ωB97M-V": {"set_by": "the products' parting", "ΔH_kJ_per_mol": 404, "log10_of_the_prefactor_of_exp(−ΔH/RT)_per_s": 18.6}}, "400 °C": {"log10_of_the_rate_per_s": {"ωB97M-V": -12.7, "PBE0-D3(BJ)": -12.2, "r²SCAN-D4": -11.9, "ωB97M(2)": -13.3, "CCSD(T)": -13.3}, "spread_across_methods_in_powers_of_ten": 1.4, "in_ωB97M-V": {"set_by": "the products' parting", "ΔH_kJ_per_mol": 403, "log10_of_the_prefactor_of_exp(−ΔH/RT)_per_s": 18.6}}}, "species": [{"species": "ZrCl3(OPh)", "name": "trichloro(phenoxo)zirconium", "formula": "C6H5Cl3OZr", "spin": "singlet", "starts_relaxed": {"by the learned potential": 24, "by DFT, until clearly higher": 1}, "in_PBE0-D3(BJ)": {"bonds_to_the_centre": [{"ligand": "Cl", "count": 3, "distances_Å": {"Zr–Cl": 2.337}, "bond_order": 1.0, "relaxed_force_constant_N_per_m": 234, "ligand's_intrinsic_charge_e": -0.36}, {"ligand": "OPh", "count": 1, "distances_Å": {"Zr–O": 1.881}, "bond_order": 1.08, "relaxed_force_constant_N_per_m": 431, "ligand's_intrinsic_charge_e": -0.28}], "angles_degrees": {"Cl–Zr–Cl": [110, 111], "Cl–Zr–O": [108]}, "centre's_charge_e": {"intrinsic": 1.37, "Bader": 2.45}, "dipole_moment_D": 2.82, "highest_filled_level_eV": -7.25, "orbital_gap_eV": 5.16, "zero_point_energy_kJ_per_mol": 258.6, "entropy_at_298_K_J_per_mol_K": 479, "strongest_harmonic_infrared_bands_[cm⁻¹,km/mol]": [[382, 75], [416, 218], [954, 213], [1307, 580], [1533, 185]], "atoms_Å": "Zr 0.000 0.000 0.000; Cl 1.278 0.621 1.855; Cl -1.689 -1.483 0.638; Cl -0.909 1.879 -1.052; C 2.770 -2.504 -1.727; C 3.587 -3.118 -2.662; C 3.564 -2.716 -3.989; C 2.716 -1.690 -4.382; C 1.893 -1.066 -3.459; C 1.926 -1.480 -2.134; O 1.125 -0.876 -1.227; H 2.777 -2.806 -0.687; H 4.246 -3.918 -2.348; H 4.204 -3.200 -4.715; H 2.693 -1.370 -5.416; H 1.226 -0.264 -3.748"}}, {"species": "ZrCl3", "name": "zirconium trichloride", "formula": "Cl3Zr", "spin": "doublet", "⟨S²⟩_in_ωB97M-V": 0.751, "starts_relaxed": {"by the learned potential": 16, "by DFT, until clearly higher": 5}, "in_PBE0-D3(BJ)": {"bonds_to_the_centre": [{"ligand": "Cl", "count": 3, "distances_Å": {"Zr–Cl": 2.327}, "bond_order": 1.03, "relaxed_force_constant_N_per_m": 235, "ligand's_intrinsic_charge_e": -0.36}], "angles_degrees": {"Cl–Zr–Cl": [120]}, "centre's_charge_e": {"intrinsic": 1.07, "Bader": 1.92}, "centre's_intrinsic_spin_population": 1.05, "dipole_moment_D": 0.0, "highest_filled_level_eV": -6.25, "orbital_gap_eV": 3.61, "zero_point_energy_kJ_per_mol": 8.6, "entropy_at_298_K_J_per_mol_K": 342, "strongest_harmonic_infrared_bands_[cm⁻¹,km/mol]": [[423, 245]], "atoms_Å": "Zr 0.000 0.000 0.000; Cl 0.529 -2.262 0.126; Cl -2.108 0.664 -0.728; Cl 1.581 1.598 0.600"}}, {"species": "OPh", "name": "phenoxyl radical", "formula": "C6H5O", "smiles": "[O]c1ccccc1", "spin": "doublet", "⟨S²⟩_in_ωB97M-V": 0.799}], "run_times": ["search over shapes, conformers and spins, with the learned potential OrbMol-v2, 3 runs (4 to 16 atoms): 11 to 95 s each on 4 vCPUs (AMD EPYC).", "PBE0-D3(BJ) relaxations and vibrations, in the DFT code (16 atoms): 309 s on 8 vCPUs (AMD EPYC).", "single points in four functionals, with PBE0's charges and bond orders, in the DFT code (16 atoms): 190 s on 8 vCPUs (AMD EPYC).", "PBE0-D3(BJ) relaxations and vibrations, in the DFT code, 2 runs (4 to 12 atoms): 124 to 356 s each on 4 vCPUs (AMD EPYC).", "single points in four functionals, with PBE0's charges and bond orders, in the DFT code, 2 runs (4 to 12 atoms): 59 to 112 s each on 4 vCPUs (AMD EPYC).", "PBE0 single points without and with spin–orbit coupling, in the DFT code (16 atoms): 30 s on 8 vCPUs (AMD EPYC).", "CCSD(T) in a triple-zeta basis, and MP2 in a quadruple-zeta one, in the DFT code (16 atoms): 653 s on 32 vCPUs (Intel Xeon).", "PBE0 single points without and with spin–orbit coupling, in the DFT code, 2 runs (4 to 12 atoms): 27 to 41 s each on 4 vCPUs (AMD EPYC).", "CCSD(T) in a triple-zeta basis, and MP2 in a quadruple-zeta one, in the DFT code (4 atoms): 82 s on 8 vCPUs (AMD EPYC).", "CCSD(T) in a triple-zeta basis, and MP2 in a quadruple-zeta one, in the DFT code (12 atoms): 214 s on 16 vCPUs (AMD EPYC).", "PBE0-D3(BJ) single points of the two unrelaxed fragments, in the DFT code (4 atoms): 23 s on 8 vCPUs (AMD EPYC)."]}